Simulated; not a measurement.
{"material": "amorphous SiO₂/largely crystalline HfO₂ with an oxide layer of 75% Ce and 25% Ta", "family": "dipole layers between amorphous silica and largely crystalline hafnia", "design": {"dopant": "Ce", "codopant": "Ta", "share": 25}, "added_cations_1e14_per_cm2": {"Ce": 5.44, "Ta": 1.81}, "method": "Learned potentials made this structure. NEP89 quenched the two films, and PET-MAD relaxed them, and then, with every mass set to 25 u, melted the middle of the stack at 5000 K, held it at 3200 K for 4.5 ps, cooled it to 1400 K in 9 ps and then to 100 K, and relaxed it. r²SCAN in our DFT code at 500 eV (PAW, Γ point, dipole correction) then relaxed it for up to 12 steps, towards 0.12 eV/Å. Atoms tagged 0 stayed where the potentials put them, and those tagged 2 moved as one body. The undoped stacks' and crystalline oxides' values were calculated beforehand in our DFT code, with the same PAW files. A threshold shift is the vacuum step of a blank, which is the same stack with a layer of HfO₂, less this stack's.", "check_against_measurements": {"summary": "This method missed its check against measured shifts twice. At first, against the stack with no layer, only three of La, Al, Y, Mg and Sc had the right sign, where four were asked. The blank was brought in after that, and Ti, Ta, Sr and three lanthanides were tried, the last with Y standing in for them in the melt. Differences between layers were then 0.32 V off (root mean square), where 0.25 was allowed and predicting no change gives 0.44. Against the blank, ten of the 11 shifts were too negative, and two of the three measured as positive weren't reproduced. The most negative shift was about twice the largest reported for it, and for the four new elements with negative measured shifts, differences were no better than predicting none. So the check supports a large change's direction, and not its size. Most measured doses are unknown, and two values are inferred from abstracts. The other elements, and the gap, thickness and energy, are unchecked.", "properties": {"threshold shift": {"bar": "missed, with differences between layers 0.32 V off, where 0.25 was allowed and predicting no change gives 0.44, and two of three measured positive shifts not reproduced", "least_change_taken_as_resolved": "0.75 V"}}}, "limits": "There is no silicon channel, gate metal or fixed charge, and the layer was put at the interface by hand. The potentials have no explicit long-range electrostatics. PET-MAD's energies favour large dipoles more than r²SCAN's do, so it probably exaggerates differences between layers. The slab's free faces can set its gap. The melt's height is fixed by an assumed volume for each oxide, which the added thickness mostly repeats.", "zero_of_the_shifts": "The blank only adds HfO₂ to HfO₂, which should shift nothing, yet its vacuum step lies 0.26 ± 0.05 V from that of the stack with no layer, for an unknown cause. So the zero of these shifts is unsure by about that much, and those from the blank were mostly more negative than the measured ones.", "cells": 120, "threshold_shift_V": {"mean": -0.373, "standard_error": 0.055}, "added_thickness_angstrom": {"mean": 3.074, "standard_error": 0.023}, "slab_gap_r2SCAN_plus_HSE06_opening_eV": {"mean": 2.725, "standard_error": 0.045}, "energy_per_cation_from_crystalline_oxide_eV": {"mean": 0.392, "standard_error": 0.033}, "single_cells_shifts_V": [0.34, -0.15, -0.66, -0.33, -0.97, 0.61, -0.54, -1.32, -0.51, -0.39, -1.02, -0.98, -0.8, -0.32, 0.05, -0.87, -1.12, -0.71, 0.29, 0.17, -1.23, -0.31, -0.02, -0.03, -1.06, 0.0, -0.68, -1.42, -1.3, -0.05, 0.22, -1.08, -0.56, 0.07, 0.57, -1.36, 0.86, -0.64, -1.04, -0.33, 0.25, -0.1, -0.09, 0.37, 0.43, -0.24, 0.2, -0.18, 0.45, -0.84, 0.52, 0.61, -1.3, -1.83, 0.54, -0.17, -0.39, -0.59, 0.21, -0.01, -0.74, -0.72, 0.1, 0.17, 0.01, 0.25, 0.52, 0.23, -0.33, 0.12, -1.13, -0.58, -0.97, -0.89, -1.33, -0.57, -0.21, -1.72, -0.14, -0.41, -0.31, -0.13, -0.83, -1.0, 0.41, -1.14, 0.55, 0.06, -0.08, -1.18, -0.06, -0.71, -1.27, -0.78, -0.21, -0.81, -0.12, -0.12, -0.74, -0.13, 0.28, -0.41, -1.5, -0.82, 0.22, -0.69, 0.32, 0.33, -0.07, 0.41, 0.53, -0.83, -0.31, -1.08, -0.8, -1.23, -0.97, -0.02, 0.04, -0.41], "report": "Means over 120 cells, each ± its standard error. Of its oxygens, 36% also bind Si and 53% Hf. Its depths have a standard deviation of 2.1 Å.\nTa: effective coordination number 5.0, with Ta–O bonds of 1.94 Å. Of its oxygens, 20% also bind Si and 55% Hf. Its depths have a standard deviation of 1.7 Å.\nAgainst the stack with no layer, Si–O–Si bridges change by −2.5 ± 0.2 a cell, and oxygens on just one Si by +5.2 ± 0.4. Against the blank, whose HfO₂ itself opens about two bridges, they change by −0.4 ± 0.2 and +1.0 ± 0.4.\nThickness added to the stack with no layer: +3.07 ± 0.02 Å. The melt was held 3.05 Å taller, by an assumed 42.0 Å³ for each added cation with its oxygen, so this thickness mostly repeats an input.\nGap of the whole slab: 2.73 ± 0.05 eV, against 5.10 in the blank. It is r²SCAN's mean of 1.26 eV, plus the 1.47 eV that HSE06 adds in 4 of the cells.\nIn r²SCAN the highest filled state lies 93% on O, with 48% in the two unmelted outer layers. In r²SCAN the lowest empty state lies 96% on Ce, with 0% in the two unmelted outer layers. A state's shares are as our DFT code divides it among the atoms, and another division would give other shares.\nEnergy to take in a cation from CeO₂ (space group 225, relaxed in r²SCAN in VASP) and Ta₂O₅ (space group 15, relaxed in r²SCAN in VASP): +0.39 ± 0.03 eV. It includes what the fast quench leaves in the glass.\nr²SCAN's root mean square force on the melted atoms was 0.28 eV/Å before it relaxed them. The largest force left in a cell has a median of 0.11 eV/Å, and is at most 1.41.", "run_times": ["melt and quench of 2 cells with the learned potential PET-MAD, 64 runs (169 atoms): 2,068 to 5,326 s each on 4 vCPUs (AMD EPYC, Intel Xeon).", "r²SCAN relaxation in our DFT code, 127 runs (169 atoms): 461 to 5,617 s each on 16 vCPUs (AMD EPYC, Intel Xeon).", "HSE06 single point in our DFT code, 4 runs (169 atoms): 771 to 1,297 s each on 16 vCPUs (AMD EPYC, Intel Xeon)."]}